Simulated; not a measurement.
{"formula": "Na2Ni2ZrS4", "space_group": "P-1", "property": "magnetic ground state among collinear orders", "method": {"name": "r²SCAN", "program": "dft", "known_error": "On insulators without a U in our tests, it told rightly whether a magnet has a net moment or is an antiferromagnet in 124 of 135, missed measured ordered moments by 0.4 μB on average, and gave an order to 9 of 22 that really have none. Its competing phases and elements may have used any of our builds. Put on one zero, their energies agreed within 0.13 meV per atom in nine of ten, but about one magnetic run in fifty ended in another state."}, "notes": ["The moments are spins alone, and a site's is that within a sphere whose radius is about 0.4 of its atom's shortest bond.", "r²SCAN's large moments can open a gap in a chalcogenide or pnictide of Fe, Co or Ni that is really a metal, as FeSe is, though a real gap may also be over twice as wide."], "caution": "Some of these results are doubtful; see the notes after them.", "structure": {"cell": {"a": 3.652, "b": 7.017, "c": 7.047, "alpha": 110.46, "beta": 91.24, "gamma": 104.84}, "sites": [["Na", "2i", 0.1347, 0.267, 0.5572], ["Ni", "2i", 0.3426, 0.6278, 0.0025], ["Zr", "1a", 0, 0, 0], ["S", "2i", 0.1925, 0.4081, 0.2], ["S", "2i", 0.488, 0.9651, 0.2445]], "relaxed_in": "r²SCAN", "starting_structure": "a calculated one from the Alexandria database"}, "values": {"magnetic_order": "antiferromagnetic", "kind_of_order_is_decided_in_this_method": true, "net_moment_μB_per_formula_unit": 0.0, "site_moments_μB": {"Ni": [0.8, -0.8]}, "list_of_orders": [{"order": "parallel spins", "energy_meV_per_magnetic_atom": 0}, {"order": "spins opposed in none of the Ni–Ni pairs at 2.55 Å, none at 4.98 Å, all at 6.90 Å and all at 6.94 Å", "energy_meV_per_magnetic_atom": 3.1}, {"order": "spins opposed in none of the Ni–Ni pairs at 2.55 Å, all at 4.98 Å, all at 6.90 Å and none at 6.94 Å", "energy_meV_per_magnetic_atom": 29}, {"order": "spins opposed in none of the Ni–Ni pairs at 2.55 Å, all at 4.98 Å, none at 6.90 Å and all at 6.94 Å", "energy_meV_per_magnetic_atom": 29}, {"order": "the ground state's order (spins opposed in half of the Ni–Ni pairs at 2.55 Å, none at 4.98 Å, all at 6.90 Å and half at 6.94 Å)", "energy_meV_per_magnetic_atom": 30}, {"order": "spins opposed in all of the Ni–Ni pairs at 2.55 Å, all at 4.98 Å, none at 6.90 Å and none at 6.94 Å (0.4 μB on Ni)", "energy_meV_per_magnetic_atom": 73}]}, "ground_state": {"method": "r²SCAN", "program": "dft", "energy_above_hull_meV_per_atom": 69}, "notes_on_the_results": {"notes": ["By their coarse meshes of k-points, the list's energies can be several meV off.", "The crystal's relaxation began in space group C2/m with 9 atoms in the primitive cell, and didn't keep that symmetry.", "Spins are parallel out to 2.36 Å, and opposed in all of the Ni–Ni pairs at 2.67 Å and in all at 3.65 Å. The spins form (1 0 −1) layers 1.0 to 2.2 Å apart, two up and two down.", "This is the lowest state found from 14 collinear starts. The list's distances and energies, per Ni, are from rougher runs with fewer k-points, on the structure to which parallel spins first relaxed. With the two compared states relaxed and with the full k-points, this state lies 4.9 meV per Ni below parallel spins. The list leaves out further states, from +30 up.", "This order ends lower than in the list, after a relaxation that strains the crystal by up to 1.3% and shifts atoms by up to 0.11 Å.", "Parallel spins gain 6.9 meV per Ni by a distortion that changes the crystal's symmetry, to which an opposed order led, and the comparison allows for that."]}}